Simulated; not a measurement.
{"formula": "La2Ni4GaP3", "space_group": "P-4m2", "property": "band gap", "method": {"name": "HSE06, without phonons or spin–orbit coupling", "program": "dft", "known_error": "In our tests HSE06 closed several narrow gaps, of up to 0.3 eV, and an optical one of 0.75 eV. A zero can also be false where the real crystal has a lower symmetry."}, "values": {"band_gap_eV": 0.0}, "structure": {"cell": {"a": 4.057, "c": 9.522}, "sites": [["La", "2g", 0, 0.5, 0.2438], ["Ni", "1a", 0, 0, 0], ["Ni", "1b", 0.5, 0.5, 0], ["Ni", "2g", 0, 0.5, 0.6271], ["Ga", "1c", 0.5, 0.5, 0.5], ["P", "1d", 0, 0, 0.5], ["P", "2g", 0, 0.5, 0.8742]], "relaxed_in": "r²SCAN", "starting_structure": "a calculated one from the Alexandria database"}, "ground_state": {"method": "r²SCAN", "program": "dft", "energy_above_hull_meV_per_atom": 54, "band_gap_eV": 0.0, "magnetic_order": "none"}, "run_times": {"this_property": ["HSE06 single point with band energies (10 atoms, 147 k-points, bands at 9 k-points): 38 s on 16 vCPUs (AMD EPYC)."]}}